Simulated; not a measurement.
{"material": "amorphous Si₆₄Ti₂₅Al₁₁ oxide", "nominal_atomic_percent": {"Al": 3.74, "O": 66.04, "Si": 21.73, "Ti": 8.49}, "how_its_cells_were_made": "The learned potential PET-MAD-S 1.6 cooled 6 melts of about 102 atoms (starting temperature 4200 to 4400 K) at 93 to 96 K/ps, with its pressure corrected to DFT's, to 45% of their starting temperature, and then to 300 K in a few ps. VASP, in r²SCAN+rVV10 without spin, then relaxed each glass's atoms and volume at 0 K. Springs kept the hot anions from pairing. So fast a quench leaves more disorder than a real glass has, and the composition may really crystallise or unmix.", "cell": "Number 4 of 6. One cell's values scatter about the glass's.", "atoms_in_the_cell": {"Al": 4, "O": 66, "Si": 22, "Ti": 8}, "structure": {"method": "A learned potential's quench, last relaxed in r²SCAN+rVV10 by our DFT code.", "cubic_cell_side_angstrom": 11.066, "positions_angstrom": {"Al": [[3.24, 8.71, 1.25], [9.1, 0.07, 2.02], [9.06, 9.99, 10.37], [2.75, 4.76, 8.53]], "O": [[2.81, 4.44, 6.76], [7.32, 3.03, 1.89], [8.15, 0.39, 3.39], [6.03, 7.72, 6.78], [1.34, 0.85, 5.43], [4.12, 5.25, 2.79], [0.55, 3.48, 5.4], [10.07, 10.24, 5.31], [6.25, 8.53, 10.6], [3.63, 1.09, 2.63], [2.36, 2.23, 0.62], [10.27, 6.9, 1.61], [1.46, 9.33, 4.26], [3.15, 3.31, 9.4], [3.2, 10.79, 8.55], [1.18, 5.56, 8.16], [8.42, 0.08, 9.28], [6.09, 0.72, 1.5], [1.27, 7.14, 6.13], [1.87, 10.79, 1.27], [3.07, 9.25, 10.68], [4.61, 9.86, 1.74], [9.06, 2.94, 6.13], [3.31, 6.15, 9.41], [7.83, 6.53, 8.52], [4.24, 8.46, 8.43], [10.44, 7.17, 8.24], [0.72, 6.69, 10.5], [7.53, 9.43, 4.91], [5.75, 0.47, 9.14], [5.67, 5.75, 10.39], [9.48, 7.73, 4.78], [1.28, 8.42, 1.36], [7.5, 0.74, 5.87], [6.4, 7.93, 2.18], [8.02, 6.28, 0.5], [1.64, 8.4, 8.66], [8.73, 8.4, 9.78], [8.74, 8.74, 7.12], [7.3, 2.02, 10.58], [7.65, 5.97, 5.68], [10.06, 5.26, 5.12], [5.48, 6.69, 4.51], [1.99, 3.58, 3.03], [2.16, 5.82, 4.38], [5.18, 10.34, 6.87], [5.27, 5.12, 6.68], [10.62, 10.27, 2.45], [5.63, 11.03, 3.98], [9.53, 1.62, 1.4], [1.12, 1.29, 3.07], [10.73, 10.04, 10.91], [9.52, 3.08, 3.6], [3.42, 4.7, 0.45], [4.47, 1.85, 7.34], [8.4, 5.92, 3.14], [4.06, 7.16, 0.84], [8.21, 10.07, 0.9], [3.68, 8.45, 5.84], [4.95, 2.7, 0.38], [3.63, 2.73, 4.92], [6.39, 3.03, 5.66], [1.61, 5.91, 1.86], [3.4, 7.98, 3.07], [9.55, 4.34, 1.36], [7.44, 2.22, 8.0]], "Si": [[2.2, 1.21, 1.85], [4.95, 0.19, 2.54], [8.98, 9.06, 5.56], [6.41, 2.2, 0.82], [8.98, 2.97, 2.04], [4.6, 0.36, 7.98], [2.99, 9.24, 9.12], [9.04, 5.85, 1.64], [4.11, 5.99, 10.78], [8.84, 6.27, 4.65], [0.83, 7.02, 8.89], [3.47, 3.18, 10.97], [6.08, 6.31, 5.98], [2.52, 5.08, 2.92], [7.6, 2.26, 6.4], [0.51, 9.91, 1.17], [8.94, 7.71, 8.34], [4.82, 8.76, 6.96], [7.18, 10.97, 4.54], [10.01, 3.61, 5.02], [0.69, 6.89, 1.02], [7.25, 1.15, 9.21]], "Ti": [[4.9, 6.92, 2.85], [1.91, 2.39, 4.53], [6.44, 9.29, 1.08], [1.34, 5.35, 6.09], [0.45, 10.79, 4.35], [7.07, 6.87, 10.16], [4.68, 3.32, 6.26], [2.38, 7.86, 4.8]]}}, "density": {"method": "The volume that VASP's r²SCAN+rVV10 gave after the learned potential's quench.", "known_error": "It was 4% from the measured density (root mean square) in 45 oxide glasses and dense films.", "g_per_cm3": 2.65}, "thermal_conductivity": {"method": "Calculated by the harmonic theory of Allen and Feldman, in r²SCAN+rVV10 without spin, by our plane-wave PAW DFT code. That relaxed the cell's atoms again at its volume, to 0.003 eV/Å, and found its force constants by perturbation theory, at 500 eV and Γ. They were interpolated to 4×4×4 wavevectors, with the long-ranged forces of the Born charges. A mode's diffusivity sums its couplings to the others by the heat flux, and we gave that sum's delta function a Gaussian's standard deviation of 1.5 meV, which is four spacings of the lower half of the modes. The modes have Bose–Einstein statistics, and the structure is frozen at every temperature. Anharmonicity, the long free paths of sound waves, any electrons' heat and a film's interfaces are left out.", "known_error": "It usually reads low, and it failed its check on films. For about 55 bulk oxide glasses at room temperature, it gave a median 0.8 of the measured value, and 0.65 to 1.1 for eight in ten. About a quarter of those were measured as diffusivities, which we multiplied by our own heat capacities. For 19 oxide and nitride films the median was 0.8 too, but that range was 0.5 to 1.6, and it predicted the changes between one laboratory's films no better than assuming none. In–Zn and In–Ga–Zn oxides read 0.45 to 0.75, and no oxide of Hf or Zr could be checked. Other temperatures are nearly unchecked, and the cold values can be much lower still, as Si₃N₄'s was at 100 K.", "at_300_k_w_per_m_k": 0.996, "along_x_y_and_z_at_300_k_w_per_m_k": [1.01, 1.02, 0.957], "by_temperature_w_per_m_k": {"100 K": 0.487, "150 K": 0.685, "200 K": 0.822, "250 K": 0.921, "300 K": 0.996, "400 K": 1.1, "500 K": 1.16, "600 K": 1.2}}, "dielectric_response": {"method": "Perturbation theory in r²SCAN+rVV10 by our DFT code, on a shifted 2×2×2 mesh, with the ions' part from the harmonic modes at Γ. One soft mode can dominate that part in a cell.", "known_error": "These weren't themselves checked against measurements. In 356 oxide cells both constants were a median 2% above those of a method in VASP, whose static constant erred by about 25% against measured oxides. That one was 1.6 to 1.8 times too high for five of nine films with much La or Zr, and only 0.4 to 0.6 of the four highest measured constants, those of Nb₂O₅, SrTa₂O₆, LaLuO₃ and a bismuth borate.", "electronic_dielectric_constant": 2.76, "static_dielectric_constant": 6.39, "mean_born_charges_e": {"Al": 2.78, "O": -1.82, "Si": 3.44, "Ti": 4.2}}, "run_times": ["r²SCAN+rVV10 relaxation, perturbation theory with a field and Allen–Feldman sums in our DFT code (100 atoms): 434 s on 16 vCPUs (AMD EPYC)."]}